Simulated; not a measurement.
{"formula": "Mg2Ga2Se5", "space_group": "P-3m1", "property": "band gap under pressure", "method": {"name": "r²SCAN+rVV10, from cells of slightly less and more volume with the shape and atoms relaxed, at 0 K", "program": "dft", "known_error": "In our tests of r²SCAN on nine mostly stiff crystals without moments, the gap's dE/d ln V was on average 1.0 eV from the measured one and its dE/dP 7 meV per GPa, though a soft crystal's error per GPa can be many times that."}, "notes": ["Its molecules, chains or layers are only weakly bound to one another, so the modulus, and any slope per GPa, is rough."], "caution": "The crystal's structure or ground state is in some doubt; see the notes after the results.", "values": {"gap_slope_with_pressure_meV_per_GPa": 62.1, "gap_slope_with_log_volume_eV": -2.36, "least_direct_gap_slope_with_log_volume_eV": -2.36, "hydrostatic_bulk_modulus_GPa": 38.0}, "structure": {"cell": {"a": 3.881, "c": 16.001}, "sites": [["Mg", "2d", "1/3", "2/3", 0.0995], ["Ga", "2d", "1/3", "2/3", 0.6696], ["Se", "1a", 0, 0, 0], ["Se", "2d", "1/3", "2/3", 0.3978], ["Se", "2d", "1/3", "2/3", 0.8137]], "relaxed_in": "r²SCAN+rVV10", "starting_structure": "a calculated one, made by putting other elements into a structure from the Materials Project or the Crystallography Open Database and relaxing it with the learned potential PET-OMat"}, "ground_state": {"method": "r²SCAN+rVV10", "program": "dft", "energy_above_hull_meV_per_atom": 8, "band_gap_eV": 0.94, "magnetic_order": "none"}, "notes_on_the_results": {"notes": ["With 2% less and more volume (steps of 0.02 in ln V), and the shape and atoms relaxed, the pressure changes by +0.86 and −0.66 GPa, which is a bulk modulus of 38.0 GPa. Each 1% of volume changes a by 0.22% and c by 0.56%.", "The r²SCAN+rVV10 gap changes by +52 meV when squeezed and by −42 meV when stretched, so dE/d ln V is −2.36 eV and dE/dP is 62.1 meV per GPa.", "The gap stays direct, so the least direct gap has nearly the same slope.", "The remaining notes are on the crystal's structure and ground state.", "At its size, the gap in r²SCAN+rVV10 is typically 20 to 40% too narrow, by our tests, and can be under half the real one."]}, "run_times": {"this_property": ["r²SCAN+rVV10 relaxation in a fixed cell, 3 runs (9 atoms, 225 k-points): from 9 s (1 step) to 88 s (5 steps) on 4 vCPUs (Intel Xeon), summing to 2.1 min.", "r²SCAN+rVV10 relaxation in a fixed cell, 4 runs (9 atoms, 225 k-points): from 13 s to 15 s (both of those: 4 steps) on 16 vCPUs (AMD EPYC), summing to 57 s.", "r²SCAN+rVV10 single point with band energies, 3 runs (9 atoms, 144 k-points, bands at 33 k-points): 14 to 15 s each on 4 vCPUs (AMD EPYC), summing to 44 s.", "Together these used 26 vCPU-minutes."]}}